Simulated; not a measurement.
{"formula": "ScCu4Zn2Al", "space_group": "R-3m", "property": "optical response and colour of a metal", "method": {"name": "r²SCAN", "program": "dft", "known_error": "In our tests on 21 metals, its reflectance near 633 nm missed the measured one by 4 percentage points in the median, but by 19 to 28 in copper, TiN and AuAl₂, and in an earlier test by 38 in VN."}, "notes": ["The spectrum is that of independent particles, without local fields or spin–orbit coupling. The free electrons' damping isn't calculated, but taken as 0.1 eV. The transitions between bands are smeared by 0.1 eV, and their lifetimes, which would smooth peaks and dips, are left out.", "A reflectance is a flat surface's at normal incidence, and the colour is that of its mirror reflection in daylight. They and ε are means over polarisations. The film is free-standing and has that mean ε, and the sunlight is AM1.5G. The sphere is far smaller than the wavelength, and a value for a range is a mean over photon energy.", "r²SCAN puts the filled d bands of Cu too high, so any transitions from them begin too low, in a true metal by some tenths of an eV.", "The lowest plasmon is taken as the first energy at which ε₁ rises through zero with an ε₂ under 2, or under 5 if that zero is sharp. The strongest peak of energy loss can lie far higher. Over 8 eV ε₁ often grazes zero, so the plasmon can be many eV wide, and another zero could have counted. Its energy hasn't been tested against measurement."], "values": {"unscreened_plasma_energy_of_free_electrons_eV": 5.94, "polarisation_of_plasmon_and_onset": "none, as they are those of the mean ε", "lowest_plasmon_eV": 14.17, "interband_onset_eV": null, "reflectance_percent": {"450 nm": 57, "550 nm": 58, "633 nm": 60, "650 nm": 61}, "permittivity_at_633_nm": {"ε1": -8.2, "ε2": 16}, "interband_ε2": {"0.5 eV": 101, "0.75 eV": 52, "1 eV": 28, "1.25 eV": 16, "1.5 eV": 14, "2 eV": 15, "3 eV": 13, "5 eV": 6.5}, "plasmonic_quality_−ε1/ε2_at_633_nm": 0.51, "colour_CIELAB": {"L*": 80, "a*": 1, "b*": 1, "C*": 2}, "sunlight_absorbed_by_an_opaque_piece_percent": 32, "daylight_through_a_10_nm_film_percent": 28, "width_of_hyperbolic_range_eV": 0.0, "absorption_of_a_small_sphere_in_water_um2_per_um3": {"400 to 700 nm": 17, "700 to 1350 nm": 5.4}, "mean_interband_ε2_from_800_to_2500_nm": 36}, "structure": {"cell": {"a": 4.217, "c": 21.248}, "sites": [["Sc", "3a", 0, 0, 0], ["Cu", "6c", 0, 0, 0.1289], ["Cu", "6c", 0, 0, 0.3848], ["Zn", "6c", 0, 0, 0.2514], ["Al", "3b", 0, 0, 0.5]], "relaxed_in": "r²SCAN", "starting_structure": "a calculated one from the Alexandria database"}, "ground_state": {"method": "r²SCAN", "program": "dft", "energy_above_hull_meV_per_atom": 99, "magnetic_order": "none"}, "notes_on_the_results": {"notes": ["The free electrons' plasma energy is 5.94 eV (5.9 across c and 6.0 along c). With the transitions between bands, the lowest plasmon lies at 14.17 eV, where the mean ε₁ rises through zero and ε₂, with the free electrons' part, is 0.78.", "Up to 8 eV, the mean ε₂ of the transitions between bands has a local peak of 20 at 1.8 eV. It is already over 1 at 0.3 eV, the lowest energy that is looked at, so no onset is given. A clear window, in which it stays under 1 just above the plasmon, is looked for only where the plasmon lies under 5 eV.", "At 633 nm, by axis, ε is −3.3 + 14i across c and −18 + 20i along c. Depending on the polarisation, it reflects 53% across c and 74% along c, a contrast of 21 points.", "The absorption of a small sphere of it in water has no strong, clear peak between 0.5 and 5 eV, but rises to 82 μm² per μm³ by 5 eV. The sphere's plasmon needs ε₁ near −3.5 and a small ε₂.", "From 2.14 eV to 2.67 eV, ε₁ is negative for one polarisation and positive for another, and that is the widest of several such stretches. But to count as hyperbolic it has to be larger in size than ε₂ in both, and no such range is 0.05 eV wide. Within that stretch it comes nearest at 2.52 eV, where ε is 0.58 + 16i across c and −10 + 10i along c."]}, "run_times": {"this_property": ["r²SCAN single point with independent-particle optics (8 atoms, 500 k-points, 98 bands, k·p interpolation between the k-points): 1.7 min on 4 vCPUs (Intel Xeon)."]}}